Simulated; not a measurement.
{"material": "amorphous La₅₉Al₃₁Hf₁₀ oxide", "nominal_atomic_percent": {"Al": 12.16, "Hf": 3.92, "La": 23.14, "O": 60.78}, "how_its_cells_were_made": "The learned potential PET-MAD-S 1.6 cooled 6 melts of about 101 atoms (starting temperature 3700 to 4100 K) at 82 to 91 K/ps, with its pressure corrected to DFT's, to 45% of their starting temperature, and then to 300 K in a few ps. VASP, in r²SCAN+rVV10 without spin, then relaxed each glass's atoms and volume at 0 K. Springs kept the hot anions from pairing. So fast a quench leaves more disorder than a real glass has, and the composition may really crystallise or unmix.", "cells": 6, "density": {"method": "The volume that VASP's r²SCAN+rVV10 gave after the learned potential's quench.", "known_error": "It was 4% from the measured density (root mean square) in 45 oxide glasses and dense films.", "g_per_cm3": 5.74}, "thermal_conductivity": {"method": "Calculated by the harmonic theory of Allen and Feldman, in r²SCAN+rVV10 without spin, by our plane-wave PAW DFT code. That relaxed each cell's atoms again at its volume, to 0.003 eV/Å, and found its force constants by perturbation theory, at 500 eV and Γ. They were interpolated to 4×4×4 wavevectors, with the long-ranged forces of the Born charges. A mode's diffusivity sums its couplings to the others by the heat flux, and we gave that sum's delta function a Gaussian's standard deviation of 0.93 to 1 meV, which is four spacings of the lower half of the modes. The modes have Bose–Einstein statistics, and the structure is frozen at every temperature. Anharmonicity, the long free paths of sound waves, any electrons' heat and a film's interfaces are left out.", "known_error": "It usually reads low, and it failed its check on films. For about 55 bulk oxide glasses at room temperature, it gave a median 0.8 of the measured value, and 0.65 to 1.1 for eight in ten. About a quarter of those were measured as diffusivities, which we multiplied by our own heat capacities. For 19 oxide and nitride films the median was 0.8 too, but that range was 0.5 to 1.6, and it predicted the changes between one laboratory's films no better than assuming none. In–Zn and In–Ga–Zn oxides read 0.45 to 0.75, and no oxide of Hf or Zr could be checked. Other temperatures are nearly unchecked, and the cold values can be much lower still, as Si₃N₄'s was at 100 K.", "numerical_tests": "In tests on three to fourteen oxide cells each, other k-points, a higher cutoff or HSE06 moved the value at 300 K by under 2%. Twice the atoms moved Al₂O₃'s by 2%, and SiO₂'s by −1 ± 8%. VASP's force constants, with our own sum, agreed within 3% in two cells.", "cautions": ["Some of these results are doubtful; see the notes after them."], "at_300_k_w_per_m_k": 0.719, "its_standard_error_over_the_cells": 0.006, "by_cell_at_300_k_w_per_m_k": {"1": 0.705, "2": 0.738, "3": 0.706, "4": 0.714, "5": 0.732, "6": 0.722}, "thermal_diffusivity_at_300_k_mm2_per_s": 0.336, "by_temperature_w_per_m_k": {"100 K": 0.39, "150 K": 0.523, "200 K": 0.614, "250 K": 0.677, "300 K": 0.719, "400 K": 0.771, "500 K": 0.8, "600 K": 0.816}, "notes_on_the_results": {"cautions": ["In cell 5, some interpolated modes away from Γ are imaginary, and are left out."]}}, "minimum_thermal_conductivity": {"method": "Cahill and Pohl's formula, for comparison, with the speeds of sound from Voigt's averages of VASP's r²SCAN+rVV10 elastic constants. For those a learned potential proposed how the ions follow a strain.", "known_error": "For about 75 oxides and nitrides, the value at 300 K was a median 1.0 times the measured one, and 0.7 to 1.6 for eight in ten. Such cells' Young's moduli average about a fifth under the measured ones, so the speeds are probably a tenth low.", "longitudinal_and_transverse_speeds_km_per_s": [4.78, 2.44], "at_300_k_w_per_m_k": 0.8, "at_high_temperature_w_per_m_k": 0.88}, "thermodynamics": {"method": "Our harmonic sums over the same r²SCAN+rVV10 modes of our DFT code, at constant volume.", "known_error": "They weren't checked against measurements. They leave out anharmonicity, expansion, the glass transition and the configurational entropy.", "heat_capacity_j_per_g_k": {"100 K": 0.174, "150 K": 0.249, "200 K": 0.304, "250 K": 0.344, "300 K": 0.373, "400 K": 0.41, "500 K": 0.432, "600 K": 0.445}, "vibrational_entropy_at_300_k_j_per_k_and_mole_of_atoms": 22.4, "zero_point_energy_mev_per_atom": 63.3}, "vibrations": {"method": "Our sums over the same harmonic r²SCAN+rVV10 modes and Allen–Feldman diffusivities of our DFT code, with the cells pooled. A participation ratio is 1 where all atoms share a mode's energy equally.", "known_error": "They weren't checked against measurements. In four cells of various glasses, VASP's wavenumbers agreed within about 5 cm⁻¹ (root mean square). So small a cell describes the lowest band poorly, and overstates a localised mode's participation ratio.", "columns": ["per cent of the modes", "their mean diffusivity in mm²/s", "per cent of the conductivity at 300 K", "their mean participation ratio at Γ", "per cent of the infrared intensity at Γ, by the Born charges of every cell"], "by_wavenumber_per_cm": {"0 to 50": [2.8, 0.715, 7.5, 0.18, 0.3], "50 to 100": [9.9, 0.466, 17.4, 0.23, 1.5], "100 to 150": [11.0, 0.381, 15.6, 0.29, 3.8], "150 to 200": [9.7, 0.309, 10.9, 0.39, 7.6], "200 to 250": [9.0, 0.264, 8.2, 0.41, 12.5], "250 to 300": [8.3, 0.296, 8.1, 0.36, 11.0], "300 to 350": [7.9, 0.324, 8.0, 0.36, 10.7], "350 to 400": [7.0, 0.341, 7.0, 0.37, 9.4], "400 to 450": [6.2, 0.333, 5.6, 0.37, 7.2], "450 to 500": [5.2, 0.322, 4.2, 0.32, 5.4], "500 to 550": [4.1, 0.3, 2.9, 0.27, 3.5], "550 to 600": [3.1, 0.204, 1.3, 0.21, 3.3], "600 to 650": [2.9, 0.144, 0.8, 0.15, 3.6], "650 to 700": [2.7, 0.115, 0.5, 0.13, 4.2], "700 to 750": [3.7, 0.138, 0.8, 0.13, 5.4], "750 to 800": [3.0, 0.157, 0.6, 0.12, 5.1], "800 to 850": [2.1, 0.14, 0.3, 0.09, 3.1], "850 to 900": [1.0, 0.071, 0.1, 0.04, 1.7], "900 to 950": [0.3, 0.036, 0.0, 0.02, 0.6], "950 to 1000": [0.1, 0.012, 0.0, 0.02, 0.1]}}, "dielectric_response": {"method": "Perturbation theory in r²SCAN+rVV10 by our DFT code, on a shifted 2×2×2 mesh, with the ions' part from the harmonic modes at Γ. One soft mode can dominate that part in a cell, so these are medians over every cell.", "known_error": "These weren't themselves checked against measurements. In 356 oxide cells both constants were a median 2% above those of a method in VASP, whose static constant erred by about 25% against measured oxides. That one was 1.6 to 1.8 times too high for five of nine films with much La or Zr, and only 0.4 to 0.6 of the four highest measured constants, those of Nb₂O₅, SrTa₂O₆, LaLuO₃ and a bismuth borate.", "electronic_dielectric_constant": 3.8, "static_dielectric_constant": 19.9, "mean_born_charges_e": {"Al": 2.66, "Hf": 4.56, "La": 4.03, "O": -2.36}}, "run_times": ["r²SCAN+rVV10 relaxation, perturbation theory with a field and Allen–Feldman sums in our DFT code, 6 runs (97 to 102 atoms): 512 to 797 s each on 16 vCPUs (AMD EPYC)."]}